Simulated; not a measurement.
{"formula": "Rb2KBi", "space_group": "P6_3/mmc", "property": "effective masses", "method": {"name": "r²SCAN+rVV10 without spin–orbit coupling or phonons, as the bare bands' conductivity masses, averaged over each edge's carriers at 300 K", "program": "The DFT code and BoltzTraP2 26.3.1", "known_error": "In our tests on two lead chalcogenides, of whose gaps spin–orbit coupling takes much, masses without it were about four times the measured ones or more."}, "notes": ["A carrier's mass is the harmonic mean over directions.", "The distance to the next band is the least at one k-point, among the states within 0.1 eV of the edge.", "The remaining notes are on the crystal's structure and ground state.", "Without spin–orbit coupling, the gap in r²SCAN+rVV10 of a compound of Pb, Bi or Po can be far wider than the real one, as it is in PbTe and Bi₂Te₃.", "With spin–orbit coupling a gap in r²SCAN+rVV10 is usually too narrow, so it needn't be nearer the real one than the gap without."], "caution": "Some of these results are doubtful; see the notes after them.", "structure": {"cell": {"a": 6.223, "c": 11.413}, "sites": [["Rb", "4f", "1/3", "2/3", 0.5839], ["K", "2b", 0, 0, 0.25], ["Bi", "2c", "1/3", "2/3", 0.25]], "relaxed_in": "r²SCAN+rVV10", "starting_structure": "a calculated one, made by putting other elements into a structure from the Materials Project or the Crystallography Open Database and relaxing it with the learned potential PET-OMat"}, "values": {"electron_mass_mₑ": 0.12, "electron_masses_by_direction_mₑ": {"in the ab plane": 0.14, "along c": 0.1}, "electron_density_of_states_mass_mₑ": 0.11, "effective_density_of_conduction_states_at_300_K_per_cm3": 9.7e+17, "conduction_bottom_at": "Γ", "distance_to_the_next_conduction_band_eV": 1.99, "hole_mass_mₑ": 3.0, "hole_masses_by_direction_mₑ": {"in the ab plane": 3.0, "along c": 2.9}, "hole_density_of_states_mass_mₑ": 8.9, "effective_density_of_valence_states_at_300_K_per_cm3": 6.6e+20, "valence_top_at": "M", "distance_to_the_next_valence_band_eV": 0.0}, "ground_state": {"method": "r²SCAN+rVV10", "program": "dft", "energy_above_hull_meV_per_atom": 1, "magnetic_order": "none"}, "notes_on_the_results": {"notes": ["Spin–orbit coupling, which is left out, takes much of HSE06's gap, so the real masses may be far from these, and even several times lighter.", "With spin–orbit coupling HSE06 leaves little or no gap, so the real crystal may be a semimetal without these band edges.", "The remaining notes are on the crystal's structure and ground state.", "Spin–orbit coupling takes the ground state's density of states at the Fermi level from 0.00 to 0.23 per eV per atom."]}, "run_times": {"this_property": ["r²SCAN+rVV10 single point with band energies, 2 runs (8 atoms, 75 k-points): 13 s (bands at 24 k-points) and 27 s (bands at 25 k-points) on 4 vCPUs (Intel Xeon).", "r²SCAN+rVV10 single point with band energies, 4 runs (8 atoms, 75 k-points): from 8 s (bands at 136 k-points) to 16 s (bands at 320 k-points) on 16 vCPUs, summing to 48 s.", "BoltzTraP2, band interpolation and Boltzmann transport (8 atoms, 6 bands, 386 irreducible k-points): 13 s on 4 vCPUs (AMD EPYC).", "Together these used 16 vCPU-minutes."]}}